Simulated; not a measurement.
{"formula": "YPd3Ag2", "space_group": "Cmmm", "property": "electric field gradients and quadrupole couplings", "method": {"name": "r²SCAN", "program": "our DFT code", "known_error": "In our tests on 74 crystals, 83 quadrupole couplings of various elements lay typically 10% from the measured ones, and within 25% four times in five, though small ones can be far off."}, "notes": ["The gradients are for atoms at rest. Vzz is the tensor's principal value of largest size. A coupling is the size of eQVzz/h, for the isotope's tabulated quadrupole moment Q (Stone, IAEA, INDC(NDS)-0833, 2021). A site's number counts its element's sites in the structure's order."], "caution": "Some of these results are doubtful; see the notes after them.", "values": {"sites": {"Y": {"Vzz_1e21_V_per_m2": 2.69, "asymmetry": 0.43}, "Pd1": {"Vzz_1e21_V_per_m2": -13.5, "asymmetry": 0.42, "Vzz_axis": "along b", "isotope": "105Pd", "quadrupole_coupling_size_MHz": 216, "highest_NQR_line_MHz": 62.7}, "Pd2": {"Vzz_1e21_V_per_m2": -5.45, "asymmetry": 0.37, "Vzz_axis": "along a", "isotope": "105Pd", "quadrupole_coupling_size_MHz": 87.0, "highest_NQR_line_MHz": 25.5}, "Ag": {"Vzz_1e21_V_per_m2": -5.55, "asymmetry": 0.31}}}, "structure": {"cell": {"a": 4.188, "b": 12.624, "c": 3.927}, "sites": [["Y", "2a", 0, 0, 0], ["Pd", "2c", 0.5, 0, 0.5], ["Pd", "4j", 0, 0.1688, 0.5], ["Ag", "4i", 0, 0.329, 0]], "relaxed_in": "r²SCAN", "starting_structure": "a calculated one from the Alexandria database"}, "ground_state": {"method": "r²SCAN", "program": "our DFT code", "energy_above_hull_meV_per_atom": 72, "magnetic_order": "none"}, "notes_on_the_results": {"notes": ["By Löwdin's projections, Pd1's d orbitals hold 9.40 electrons, and dxy + dx²−y² − (dxz + dyz)/2 − dz² is −0.04, with z along the axis of Vzz; Pd2's d orbitals hold 9.46 electrons, and dxy + dx²−y² − (dxz + dyz)/2 − dz² is −0.02, with z along the axis of Vzz. These counts move charge from anions to cations, so they compare only between sites with like neighbours, and to about 0.03 electron. A positive imbalance makes Vzz more positive, but uneven p orbitals, which aren't counted, often outweigh it.", "The gradient at Pd1 and Pd2 is what is left of large parts that cancel. In our repeats of gradients over 0.3 × 10²¹ V/m² that passed our other checks, our DFT code's and VASP's sizes differed by over a quarter at 3 of 36 sites of Pd and 12 of 55 of Pt.", "At Y and Ag, a coarser mesh of k-points may change the gradient by up to a quarter, or by 0.04 × 10²¹ V/m² where it is small."]}, "run_times": {"this_property": ["Our DFT code, r²SCAN single point with electric field gradients (6 atoms, 3,900 k-points): 14 s on 16 vCPUs (AMD EPYC).", "Our DFT code, r²SCAN single point with electric field gradients (6 atoms, 1,650 k-points): 43 s on 4 vCPUs (Intel Xeon).", "Our DFT code, r²SCAN single point (6 atoms, 864 k-points): 50 s on 4 vCPUs (Intel Xeon).", "Together these used 9.9 vCPU-minutes."]}}